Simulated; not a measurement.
{"formula": "La7GaBi2N2", "space_group": "I4/mmm", "property": "optical response and colour of a metal", "method": {"name": "r²SCAN+rVV10", "program": "dft", "known_error": "In our tests on 21 metals, its reflectance near 633 nm missed the measured one by 4 percentage points in the median, but by 19 to 28 in copper, TiN and AuAl₂, and in an earlier test by 38 in VN."}, "notes": ["The spectrum is that of independent particles, without local fields or spin–orbit coupling. The free electrons' damping isn't calculated, but taken as 0.1 eV. The transitions between bands are smeared by 0.1 eV, and their lifetimes, which would smooth peaks and dips, are left out.", "A reflectance is a flat surface's at normal incidence, and the colour is that of its mirror reflection in daylight. They and ε are means over polarisations. The film is free-standing and has that mean ε, and the sunlight is AM1.5G. The sphere is far smaller than the wavelength, and a value for a range is a mean over photon energy. The dip is the lowest clear local minimum from 390 to 750 nm, and its place is only rough.", "r²SCAN+rVV10 misplaces the f levels of La, so the transitions from or to them are unreliable.", "The lowest plasmon is taken as the first energy at which ε₁ rises through zero with an ε₂ under 2, or under 5 if that zero is sharp. The strongest peak of energy loss can lie far higher. Over 8 eV ε₁ often grazes zero, so the plasmon can be many eV wide, and another zero could have counted. Its energy hasn't been tested against measurement."], "structure": {"cell": {"a": 5.013, "c": 26.811}, "sites": [["La", "2a", 0, 0, 0], ["La", "4e", 0, 0, 0.1909], ["La", "8g", 0, 0.5, 0.0881], ["Ga", "2b", 0, 0, 0.5], ["Bi", "4e", 0, 0, 0.3182], ["N", "4e", 0, 0, 0.0998]], "relaxed_in": "r²SCAN+rVV10", "starting_structure": "a calculated one from the Alexandria database"}, "values": {"unscreened_plasma_energy_of_free_electrons_eV": 2.93, "least_unscreened_plasma_energy_over_polarisations_eV": 1.65, "polarisation_of_plasmon_and_onset": "across c", "lowest_plasmon_eV": 11.17, "interband_onset_eV": null, "reflectance_percent": {"450 nm": 38, "550 nm": 35, "633 nm": 41, "650 nm": 43}, "permittivity_at_633_nm": {"ε1": 0.81, "ε2": 10}, "dip_in_reflectance": {"wavelength_nm": 570, "reflectance_percent": 33}, "interband_ε2": {"0.5 eV": 39, "0.75 eV": 25, "1 eV": 21, "1.25 eV": 18, "1.5 eV": 15, "2 eV": 9.2, "3 eV": 11, "5 eV": 8.7}, "colour_CIELAB": {"L*": 67, "a*": 2, "b*": -3, "C*": 4}, "sunlight_absorbed_by_an_opaque_piece_percent": 53, "daylight_through_a_10_nm_film_percent": 42, "width_of_hyperbolic_range_eV": 0.0, "absorption_of_a_small_sphere_in_water_um2_per_um3": {"400 to 700 nm": 17, "700 to 1350 nm": 8.5}, "mean_interband_ε2_from_800_to_2500_nm": 22}, "ground_state": {"method": "r²SCAN+rVV10", "program": "dft", "energy_above_hull_meV_per_atom": 19, "magnetic_order": "none"}, "notes_on_the_results": {"notes": ["The free electrons' plasma energy is 2.93 eV (3.4 across c and 1.7 along c). The plasmon is given for light polarised across c, where the crystal conducts best. That polarisation's ε₁ first rises through zero at 1.23 eV, but with an ε₂ of 15 that is too damped to count as a plasmon. The lowest zero that is sharp, or has little loss, is the plasmon at 11.17 eV.", "Up to 8 eV, the mean ε₂ of the transitions between bands has a local peak of 12 at 3.2 eV. For light polarised across c, the ε₂ of the transitions between bands is already over 1 at 0.3 eV, the lowest energy that is looked at, so no onset is given. A clear window, in which it stays under 1 just above the plasmon, is looked for only where the plasmon lies under 5 eV.", "Between 0.5 and 5 eV, a small sphere of it in water absorbs with its most prominent peak at 2.00 eV, where its cross-section for each volume is 18 μm² per μm³ and ε is 0.68 + 9.0i for the polarisation that absorbs most. By 5 eV that cross-section has risen further, to 53. The sphere's plasmon needs ε₁ near −3.5 and a small ε₂.", "From 0.3 eV, the lowest energy that is looked at, to 1.22 eV, ε₁ is negative for one polarisation and positive for another, and that is the widest of several such stretches. But to count as hyperbolic it has to be larger in size than ε₂ in both, and no such range is 0.05 eV wide. Within that stretch it comes nearest at 0.76 eV, where ε is −15 + 23i across c and 13 + 32i along c."]}, "run_times": {"this_property": ["r²SCAN+rVV10 single point with independent-particle optics (12 atoms, 243 k-points, 246 bands, k·p interpolation between the k-points): 3.4 min on 4 vCPUs (AMD EPYC)."]}}